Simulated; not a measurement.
{"formula": "La2OSe2", "space_group": "P2_1/c", "property": "lattice thermal conductivity", "of": {"temperature_K": 600}, "method": {"name": "the phonons' Boltzmann equation with three-phonon, four-phonon and isotope scattering, and wave-like tunnelling between branches, on forces from r²SCAN", "program": "The DFT code, phono3py 4.13 and FourPhonon 1.3, with our own scripts for the force constants", "known_error": "In our test of r²SCAN near 300 K on 7 crystals with such strongly damped phonons, it was typically a factor of 1.4 from the measured value, and mostly too low."}, "notes": ["The crystal is taken as perfectly ordered, and any mixing of its elements on one kind of site, as in a solid solution, would usually lower the conductivity, and greatly if their masses differ widely.", "The conductivity is a mean over directions, for the perfect lattice as it is at 0 K, whether or not that survives to this temperature.", "The force constants were fitted to the forces in 70 randomly displaced supercells, with Born charges found by perturbation theory with r²SCAN.", "The strongest bonds set the cubic forces' share, which says little of a loosely held atom.", "The carriers' medians are weighted by the heat that each mode carries, and that of the free path needn't be the product of the other two. These medians follow whichever modes still carry the heat, so more scattering can raise them.", "Branches are counted from the lowest at each wavevector.", "The phonons' mesh has 343 wavevectors, and a listed mode's share of the heat is that of all its equivalent wavevectors together. The modes nearest Γ also stand for the longer waves that the mesh misses, so their shares, and those of the lowest frequencies, depend on the mesh.", "Tunnelling between branches is in the conductivity, and is left out of the shares of the heat and of the medians.", "An element's sites are numbered in the order in which the structure lists them.", "Wavevectors q are in the reciprocal axes of the conventional cell.", "The remaining notes are on the crystal's structure and ground state.", "The gap in r²SCAN is typically 20 to 30% too narrow, by our tests."], "caution": "Some of these results are doubtful; see the notes after them.", "values": {"conductivity_W_per_m_K": 1.3, "conductivity_by_axis_W_per_m_K": {"a": 1.1, "b": 1.4, "c": 1.3}, "principal_conductivities_W_per_m_K": [1.1, 1.4, 1.4], "isotopically_pure_conductivity_W_per_m_K": 1.3, "conductivity_in_100_nm_grains_W_per_m_K": 1.1, "conductivity_by_axis_within_one_100_nm_grain_W_per_m_K": {"a": 0.95, "b": 1.2, "c": 1.1}, "frequency_below_which_heat_is_carried_in_100_nm_grains_cm-1": {"50%": 44, "90%": 124}, "percent_of_heat_by_the_lowest_three_branches_in_100_nm_grains": 64, "lattice_thermal_diffusivity_mm2_per_s": 0.78, "isochoric_heat_capacity_MJ_per_m3_K": 1.64, "heat_carriers": {"median_free_path_nm": 15, "median_speed_km_per_s": 2.1, "median_lifetime_ps": 6.4, "percent_of_heat_capacity_that_carries_half_the_heat": 0.81}, "frequency_below_which_heat_is_carried_cm-1": {"50%": 38, "90%": 111}, "percent_of_heat_by_frequency_cm-1": {"0 to 20": 16, "20 to 40": 38, "40 to 60": 20, "60 to 80": 9, "80 to 100": 6, "100 to 120": 3, "120 to 140": 3, "140 to 160": 2, "over 160": 4}, "percent_of_heat_by_branch": {"1": 26, "2": 24, "3": 21, "4": 3, "5": 4, "6": 3, "7 to 60": 20}, "modes_that_carry_the_most_heat": [{"branch": 3, "at": "q = (0, 1/7, 0)", "equivalent_wavevectors": 2, "frequency_cm-1": 26, "speed_km_per_s": 4.0, "lifetime_ps": 19, "percent_of_heat": 3.1}, {"branch": 3, "at": "q = (1/7, 0, 0)", "equivalent_wavevectors": 2, "frequency_cm-1": 23, "speed_km_per_s": 4.2, "lifetime_ps": 20, "percent_of_heat": 2.7}, {"branch": 3, "at": "q = (0, 0, 1/7)", "equivalent_wavevectors": 2, "frequency_cm-1": 29, "speed_km_per_s": 4.4, "lifetime_ps": 13, "percent_of_heat": 2.5}, {"branch": 3, "at": "q = (1/7, 1/7, 0)", "equivalent_wavevectors": 4, "frequency_cm-1": 36, "speed_km_per_s": 4.0, "lifetime_ps": 9.1, "percent_of_heat": 2.4}, {"branch": 3, "at": "q = (0, 1/7, 1/7)", "equivalent_wavevectors": 4, "frequency_cm-1": 40, "speed_km_per_s": 4.2, "lifetime_ps": 6.9, "percent_of_heat": 1.9}, {"branch": 2, "at": "q = (1/7, 0, 0)", "equivalent_wavevectors": 2, "frequency_cm-1": 14, "speed_km_per_s": 2.5, "lifetime_ps": 36, "percent_of_heat": 1.8}, {"branch": 2, "at": "q = (0, 1/7, 0)", "equivalent_wavevectors": 2, "frequency_cm-1": 16, "speed_km_per_s": 2.5, "lifetime_ps": 26, "percent_of_heat": 1.7}, {"branch": 1, "at": "q = (0, 1/7, 1/7)", "equivalent_wavevectors": 4, "frequency_cm-1": 19, "speed_km_per_s": 2.1, "lifetime_ps": 24, "percent_of_heat": 1.7}], "heat_capacity_weighted_anharmonic_linewidth_percent_of_frequency": 4.7, "cubic_forces_at_classical_thermal_displacements_percent_of_harmonic": 23, "four_phonon_percent_of_heat_carrying_phonons_scattering": 9, "tunnelling_percent_of_conductivity": 23}, "structure": {"cell": {"a": 9.011, "b": 7.487, "c": 7.453, "beta": 99.47}, "sites": [["La", "4e", 0.0761, 0.1432, 0.3227], ["La", "4e", 0.3563, 0.5524, 0.2448], ["O", "4e", 0.1143, 0.0845, 0.6484], ["Se", "4e", 0.1762, 0.6359, 0.561], ["Se", "4e", 0.4213, 0.2243, 0.4719]], "relaxed_in": "r²SCAN", "starting_structure": "a calculated one from the Materials Project"}, "ground_state": {"method": "r²SCAN", "program": "dft", "energy_above_hull_meV_per_atom": 0, "magnetic_order": "none"}, "notes_on_the_results": {"notes": ["The direction of the lowest principal value lies 22° from the normal to b and c.", "The conductivity would be 8% higher without four-phonon scattering, and unchanged in the relaxation-time approximation.", "Our own correction for the longest sound waves, which phono3py's mesh samples poorly, gives 11% of the conductivity.", "The grains' walls are taken to scatter every phonon. The conductivity in grains includes 0.30 W/(m K) of tunnelling, which was calculated again with the walls' scattering added to the modes' widths. The values by axis within one grain include tunnelling.", "Tunnelling isn't calculated again for the mean values without four-phonon scattering and with one isotope of each element, but is held at 0.30 W/(m K).", "By the fitted force constants, the lowest optical mode at Γ is 51 cm⁻¹, with 57% of its kinetic energy on La (54% on La1) and 43% on Se (43% on Se1); and the lowest mode of the waves that double the cell, at q = (1/2, 0, 0), is 40 cm⁻¹, moving the atoms mostly along c, with 67% of its kinetic energy on La (54% on La1 and 13% on La2) and 28% on Se (26% on Se1). Under 40 cm⁻¹ the fit can be off by tens of cm⁻¹, and can hide a weak instability. A mode can be low because its atoms are heavy, so these shares needn't show which atom is held most loosely.", "At 600 K its phonons are strongly damped. Heat then also shifts their frequencies, which is left out, and can change the value by a third or more.", "A separate calculation of its harmonic spectrum, by frozen waves, found no imaginary mode at its own wavevectors."]}, "run_times": {"this_property": ["Drawing of randomly displaced supercells: 3 s on 4 vCPUs (AMD EPYC).", "r²SCAN single point, 72 runs: from 7 s (60 atoms, 4 k-points) to 2.3 min (100 atoms, 6 k-points) on 16 vCPUs, summing to 30 min.", "r²SCAN single point, 2 runs (60 atoms, 2 k-points): 28 to 29 s each on 4 vCPUs (Intel Xeon).", "r²SCAN DFPT permittivity and Born charges with their ground state (20 atoms, 36 k-points, further k-points of its own for the field's response): 68 s on 16 vCPUs (Intel Xeon).", "phono3py and FourPhonon, phonon Boltzmann transport with three-phonon scattering and randomly sampled four-phonon processes, after a fit of force constants to given forces (20 atoms, 343 three-phonon q-points): 4.9 min on 16 vCPUs (AMD EPYC).", "Together these used 9.7 vCPU-hours."]}}